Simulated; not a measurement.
{"formula": "La5Mg2Al", "space_group": "I4/mmm", "property": "magnetic ground state among collinear orders", "method": {"name": "r²SCAN", "program": "dft", "known_error": "On metals with no moment on V to Ni or in an f shell in our tests, it told rightly whether a magnet has a net moment or is an antiferromagnet in 4 of 7, gave moments to 7 of 18 that have no magnetic order, and made weak magnets' moments several times too large. Its competing phases and elements may have used any of our builds. Put on one zero, their energies agreed within 0.13 meV per atom in nine of ten, but about one magnetic run in fifty ended in another state."}, "notes": ["The moments are spins alone, and a site's is that within a sphere whose radius is about 0.4 of its atom's shortest bond.", "A label such as La1 counts that element's sites, in the structure's order."], "caution": "Some of these results are doubtful; see the notes after them.", "values": {"magnetic_order": "antiferromagnetic", "kind_of_order_is_decided_in_this_method": false, "net_moment_μB_per_formula_unit": 0.0, "site_moments_μB": {"La1": [0.23, -0.23]}, "list_of_orders": [{"order": "the ground state's order (spins opposed in all of the La1–La1 pairs at 6.92 Å)", "energy_meV_per_magnetic_atom": -2.3}, {"order": "no moments", "energy_meV_per_magnetic_atom": 0}]}, "structure": {"cell": {"a": 8.308, "c": 7.327}, "sites": [["La", "2a", 0, 0, 0], ["La", "8f", 0.25, 0.25, 0.25], ["Mg", "4c", 0, 0.5, 0], ["Al", "2b", 0, 0, 0.5]], "relaxed_in": "r²SCAN", "starting_structure": "a calculated one from the Alexandria database"}, "ground_state": {"method": "r²SCAN", "program": "dft", "energy_above_hull_meV_per_atom": 97}, "notes_on_the_results": {"notes": ["By their coarse meshes of k-points, the list's energies can be several meV off.", "The magnetic order is undecided, since the lowest states are too close to rank with confidence. The values are for one of them. Spins are opposed in all of the La1–La1 pairs at 6.92 Å and in none at 7.33 Å. The spins form alternating (100) layers, 4.2 Å apart. DFT often gives a metal weak moments that the real one lacks, so this one's may not be real.", "This is the lowest state found from nine collinear starts. The list's distances and energies, per magnetic atom, are from rougher runs with fewer k-points, on the structure relaxed from parallel spins. With the full k-points, and relaxed only where that promised a gain, this state lies 2.5 meV per magnetic atom below the state without moments. Relaxing this order promised next to no gain, so its structure is the one to which the parallel start relaxed. The atoms that count as magnetic here are 1/5 of the La."]}}